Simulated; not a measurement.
{"formula": "Ca8As5Br", "space_group": "I-4", "property": "Bader charges", "method": {"name": "r²SCAN+rVV10, with Bader's analysis of the density", "program": "our DFT code", "known_error": "In our tests on over 100 crystals, our DFT code's and VASP's mean charges of an element differed by 0.01 e in the median, and by about 0.3 e at most, in perchlorates, where our DFT code's match a calculation with all the electrons."}, "notes": ["A Bader charge is not an oxidation state: in a salt it's usually smaller, and in an alloy it also counts how the atoms share the space.", "Our own script averages the atoms' charges, and gives any maximum of the density on a bond between two like atoms of a non-metal or metalloid to those atoms.", "The remaining notes are on the crystal's structure and ground state.", "The gap in r²SCAN+rVV10 is typically 20 to 30% too narrow, by our tests."], "values": {"mean_charges_e": {"Ca": 1.4, "As": -2.05, "Br": -0.93}, "mean_basin_volumes_Å3": {"Ca": 14.7, "As": 40.6, "Br": 35.6}}, "structure": {"cell": {"a": 8.936, "c": 8.911}, "sites": [["Ca", "8g", 0.0718, 0.3109, 0.9301], ["Ca", "8g", 0.0725, 0.1683, 0.3056], ["As", "2a", 0, 0, 0], ["As", "8g", 0.1333, 0.2489, 0.6182], ["Br", "2c", 0, 0.5, 0.25]], "relaxed_in": "r²SCAN+rVV10", "starting_structure": "a calculated one from the Alexandria database"}, "ground_state": {"method": "r²SCAN+rVV10", "program": "our DFT code", "energy_above_hull_meV_per_atom": 0, "magnetic_order": "none"}, "run_times": {"this_property": ["Our DFT code, r²SCAN+rVV10 single point with Bader charges (14 atoms, 108 k-points): 58 s on 4 vCPUs (Intel Xeon)."]}}